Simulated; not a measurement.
{"formula": "HfSnO4", "space_group": "Cmmm", "property": "point defect", "of": {"defect": "Sn on Hf's site"}, "method": {"name": "HSE06 supercell at one k-point, with the atoms held where r²SCAN left them after a search in PBEsol, and corrected for its size", "program": "VASP 6.6.1, with our DFT code for the band gap and the permittivities, and pydefect 0.10.1 for the correction", "known_error": "This sort of defect wasn't checked systematically, but donors' levels deeper than 0.1 eV were 0.3 eV from measured ones on average, and anion vacancies' 0.5 eV."}, "notes": ["Charges from +2 to −2 were calculated, in a supercell of 72 atoms whose images lie 9.6 Å apart. There, at one mean-value k-point, away from Γ, VASP relaxed 16 defect structures with PBEsol, and then, with r²SCAN, the best at each charge that the defect held. A relaxation stops, often at its first step in the second functional, once it is predicted to gain under 4 meV more in the first or 8 meV in the second, and that gain is counted. One that runs out of steps may have up to 50 meV left. The size correction (after Kumagai and Oba) uses a static permittivity of 14.2 to 17.7 by axis.", "An electron that might trap itself beside it wasn't sought. Only the nearest neighbours are listed, so longer bonds may be left out.", "The remaining notes are on the crystal's structure and ground state.", "The gap in r²SCAN is typically 20 to 30% too narrow, by our tests."], "caution": "Some of these results are doubtful; see the notes after them.", "values": {"host_band_gap_eV": 4.12, "stable_charges": [0], "further_charges_may_be_stable": true, "transition_levels": []}, "structure": {"cell": {"a": 6.779, "b": 6.831, "c": 3.201}, "sites": [["Hf", "2a", 0, 0, 0], ["Sn", "2c", 0.5, 0, 0.5], ["O", "4h", 0.1957, 0, 0.5], ["O", "4i", 0, 0.3062, 0]], "relaxed_in": "r²SCAN", "starting_structure": "a calculated one, made by putting other elements into a structure from the Materials Project or the Crystallography Open Database and relaxing it with the learned potential PET-OMat"}, "ground_state": {"method": "r²SCAN", "program": "our DFT code", "energy_above_hull_meV_per_atom": 26, "magnetic_order": "none"}, "notes_on_the_results": {"notes": ["VASP then ran HSE06 on two of the defect's structures and on the perfect cell, with the atoms held. Those are the states that were stable in r²SCAN or might become so, and the hybrid hasn't tested any other charge. The valence-band top is the perfect cell's highest level, moved by r²SCAN's step from its k-point to the true top, and the gap of 4.1 eV is HSE06's by our DFT code. These values leave out spin–orbit coupling, which hardly changes the ground state's gap.", "The study in r²SCAN has these doubts. A hole traps itself beside it by 0.27 eV, and in the perfect crystal by 0.29 eV, so the defect hardly binds it, and the energy and levels at a charge of +1 aren't counted. The hybrid ran only on its structures, so a level beside a charge of +1 isn't settled here either.", "The defect is neutral at every Fermi level, with no level found in the gap. No positive state was found to be stable in the gap (though the crossing (+1/0) lies only 0.08 eV inside the valence band). No negative state was found to be stable in the gap.", "Counting from the valence-band top, the study from r²SCAN's energies, in the same gap, has (+1/0) at 0.27 eV. That study's energy at a charge of +1 isn't plain r²SCAN's, whose self-interaction tends to spread a carrier. The trapped hole's energy is taken from its orbital, as calculated in the same structure without that carrier. Not all of that study's levels are settled.", "At a charge of 0, it has 6 O at 2.08 Å, where Hf had 6 O at 2.08 Å.", "HSE06 often makes so wide a gap too narrow, by a few tenths of an eV or, in the widest, by over 2 eV, so levels may lie further from one edge or both than is given, and one just inside the true gap may be missed."]}, "run_times": {"this_property": ["Our DFT code, r²SCAN single point (6 atoms, 128 k-points): 15 s on 4 vCPUs (AMD EPYC 7R43).", "Our DFT code, HSE06 single point (6 atoms, 64 k-points): 5 s on 16 vCPUs (AMD EPYC).", "Our DFT code, r²SCAN single point with band energies (6 atoms, 250 k-points, bands at 4 k-points): 7 s on 4 vCPUs (Intel Xeon Platinum 8488C).", "Our DFT code, r²SCAN DFPT Γ-point phonons, permittivity and Born charges with their ground state (6 atoms, 128 k-points, further k-points of its own for the field's response): 26 s on 4 vCPUs (Intel Xeon 6975P-C).", "pydefect, finite-size charge corrections, 18 runs: 2 to 4 s each on 4 vCPUs, summing to 53 s.", "Its runs, timed or not, include those on the perfect crystal, and the semilocal search for the defect's structures."]}}